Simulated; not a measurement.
{"formula": "Zn2FeSbO6", "space_group": "R3", "property": "band gap and magnetic moments under pressure", "method": {"name": "r²SCAN+U (U = 2.5 eV on Fe), from cells of slightly less and more volume with the shape and atoms relaxed, at 0 K", "program": "dft", "known_error": "In our tests of r²SCAN on nine mostly stiff crystals without moments, the gap's dE/d ln V was on average 1.0 eV from the measured one and its dE/dP 7 meV per GPa, though a soft crystal's error per GPa can be many times that, and those tests say nothing of a magnet's slopes."}, "notes": ["The slopes leave out spin–orbit coupling, which can change them.", "The remaining notes are on the crystal's structure and ground state.", "In our tests on oxides, the gap in r²SCAN with a U missed measured ones by 0.5 eV on average, and was about as often too wide as too narrow.", "r²SCAN+U can choose the wrong magnetic order, or give one to a crystal that really has none."], "structure": {"cell": {"a": 5.177, "c": 13.759}, "sites": [["Zn", "3a", 0, 0, 0], ["Zn", "3a", 0, 0, 0.4954], ["Fe", "3a", 0, 0, 0.2184], ["Sb", "3a", 0, 0, 0.7135], ["O", "9b", 0.0396, 0.3468, 0.7857], ["O", "9b", 0.0425, 0.6872, 0.2874]], "relaxed_in": "r²SCAN+U (U = 2.5 eV on Fe)", "starting_structure": "a calculated one from the Alexandria database"}, "values": {"gap_slope_with_pressure_meV_per_GPa": 10.6, "gap_slope_with_log_volume_eV": -2.08, "least_direct_gap_slope_with_log_volume_eV": -2.08, "log_moment_slope_with_log_volume": 0.02, "hydrostatic_bulk_modulus_GPa": 197}, "ground_state": {"method": "r²SCAN+U", "program": "dft", "energy_above_hull_meV_per_atom": 21, "band_gap_eV": 2.53, "band_gap_with_spin_orbit_eV": 2.52, "magnetic_order": "antiferromagnetic"}, "notes_on_the_results": {"notes": ["With 2% less and more volume (steps of 0.02 in ln V), and the shape and atoms relaxed, in the same magnetic order, the pressure changes by +4.12 and −3.77 GPa, which is a bulk modulus of 197 GPa. Each 1% of volume changes a by 0.28% and c by 0.44%.", "The r²SCAN+U gap changes by +39 meV when squeezed and by −44 meV when stretched, so dE/d ln V is −2.08 eV and dE/dP is 10.6 meV per GPa.", "The least direct gap changes by +40 meV when squeezed and by −44 meV when stretched, so its dE/d ln V is −2.08 eV and its dE/dP is 10.5 meV per GPa.", "The integral of the spin density's size, which is 0.49 μB per atom, changes by −0.04% when squeezed and by +0.04% when stretched, so d ln m/d ln V is 0.02."]}, "run_times": {"this_property": ["r²SCAN+U relaxation in a fixed cell, 9 runs (20 atoms, 192 k-points, spin-polarised): from 87 s (2 steps) to 2.6 min (5 steps) on 16 vCPUs (AMD EPYC), summing to 19 min.", "r²SCAN+U single point with band energies, 3 runs (20 atoms, 192 k-points, bands at 95 k-points, spin-polarised): 56 to 62 s each on 16 vCPUs (AMD EPYC), summing to 3.0 min.", "Together these used 5.8 vCPU-hours."]}}